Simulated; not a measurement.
{"formula": "CoTaTe2", "space_group": "P3m1", "property": "lattice thermal conductivity", "of": {"temperature_K": 600}, "method": {"name": "the phonons' Boltzmann equation with three-phonon, four-phonon and isotope scattering, and wave-like tunnelling between branches, on forces from r²SCAN+rVV10", "program": "The DFT code, phono3py 4.13 and FourPhonon 1.3, with our own scripts for the force constants", "known_error": "In our test of r²SCAN+rVV10 near 300 K on 14 crystals of layers or chains, and none of molecules, it was typically a factor of 1.4 from the measured value, and mostly too high."}, "notes": ["The crystal is taken as perfectly ordered, and any mixing of its elements on one kind of site, as in a solid solution, would usually lower the conductivity, and greatly if their masses differ widely.", "The conductivity is a mean over directions, for the perfect lattice as it is at 0 K, whether or not that survives to this temperature.", "The force constants were fitted to the forces in 150 randomly displaced supercells, with Born charges found by perturbation theory with r²SCAN.", "Across weak bonds the value is the least sure: in three layered crystals, other random supercells moved it by 11 to 24%, and the ratio of the best direction to the worst by up to 37%.", "The strongest bonds set the cubic forces' share, which says little of a loosely held atom.", "The carriers' medians are weighted by the heat that each mode carries, and that of the free path needn't be the product of the other two. These medians follow whichever modes still carry the heat, so more scattering can raise them.", "The carriers' speed along a direction is only its part that way, and the figures that name no direction are of the mean.", "Branches are counted from the lowest at each wavevector.", "The phonons' mesh has 3,971 wavevectors, and a listed mode's share of the heat is that of all its equivalent wavevectors together. The modes nearest Γ also stand for the longer waves that the mesh misses, so their shares, and those of the lowest frequencies, depend on the mesh.", "Tunnelling between branches is in the conductivity, and is left out of the shares of the heat and of the medians.", "The grains' walls are taken to scatter every phonon. The values by axis within one grain include tunnelling.", "An element's sites are numbered in the order in which the structure lists them.", "Wavevectors q are in the reciprocal axes of the conventional cell.", "The values leave out spin–orbit coupling.", "The remaining notes are on the crystal's structure and ground state.", "Without spin–orbit coupling, a narrow gap in r²SCAN+rVV10 of a compound of Sb, Te, Hg or Tl can be too wide as well as too narrow.", "With spin–orbit coupling a gap in r²SCAN+rVV10 is usually too narrow, so it needn't be nearer the real one than the gap without."], "values": {"conductivity_W_per_m_K": 6.9, "conductivity_by_axis_W_per_m_K": {"a": 9.7, "b": 9.7, "c": 1.2}, "isotopically_pure_conductivity_W_per_m_K": 6.9, "conductivity_in_100_nm_grains_W_per_m_K": 4.5, "conductivity_by_axis_within_one_100_nm_grain_W_per_m_K": {"a": 6.5, "b": 6.5, "c": 0.52}, "frequency_below_which_heat_is_carried_in_100_nm_grains_cm-1": {"50%": 62, "90%": 98}, "percent_of_heat_by_the_lowest_three_branches_in_100_nm_grains": 94, "lattice_thermal_diffusivity_mm2_per_s": 4.0, "isochoric_heat_capacity_MJ_per_m3_K": 1.73, "heat_carriers": {"median_free_path_nm": 45, "median_speed_km_per_s": 2.2, "median_lifetime_ps": 14, "percent_of_heat_capacity_that_carries_half_the_heat": 2.5}, "heat_carriers_along_the_best_direction": {"median_speed_km_per_s": 1.9, "median_lifetime_ps": 14, "percent_of_heat_capacity_that_carries_half_the_heat": 1.8}, "heat_carriers_along_the_worst_direction": {"median_speed_km_per_s": 1.4, "median_lifetime_ps": 92, "percent_of_heat_capacity_that_carries_half_the_heat": 0.07}, "frequency_below_which_heat_is_carried_cm-1": {"50%": 54, "90%": 90}, "percent_of_heat_by_frequency_cm-1": {"0 to 20": 11, "20 to 40": 26, "40 to 60": 22, "60 to 80": 22, "80 to 100": 13, "100 to 120": 4, "over 120": 2}, "percent_of_heat_by_branch": {"1": 28, "2": 31, "3": 37, "4": 1, "5": 1, "6": 0, "7 to 12": 1}, "modes_that_carry_the_most_heat": [{"branch": 3, "at": "q = (1/19, 0, 0)", "equivalent_wavevectors": 6, "frequency_cm-1": 22, "speed_km_per_s": 4.3, "lifetime_ps": 54, "percent_of_heat": 1.9}, {"branch": 3, "at": "q = (0, 1/19, 1/11)", "equivalent_wavevectors": 6, "frequency_cm-1": 23, "speed_km_per_s": 4.2, "lifetime_ps": 54, "percent_of_heat": 1.5}, {"branch": 3, "at": "q = (1/19, 0, 1/11)", "equivalent_wavevectors": 6, "frequency_cm-1": 23, "speed_km_per_s": 4.2, "lifetime_ps": 49, "percent_of_heat": 1.4}, {"branch": 2, "at": "q = (1/19, 0, 0)", "equivalent_wavevectors": 6, "frequency_cm-1": 12, "speed_km_per_s": 2.3, "lifetime_ps": 130, "percent_of_heat": 1.3}, {"branch": 2, "at": "q = (1/19, 0, 1/11)", "equivalent_wavevectors": 6, "frequency_cm-1": 12, "speed_km_per_s": 2.2, "lifetime_ps": 150, "percent_of_heat": 1.1}, {"branch": 1, "at": "q = (1/19, 0, 1/11)", "equivalent_wavevectors": 6, "frequency_cm-1": 12, "speed_km_per_s": 1.8, "lifetime_ps": 200, "percent_of_heat": 1.0}, {"branch": 3, "at": "q = (1/19, 1/19, 1/11)", "equivalent_wavevectors": 12, "frequency_cm-1": 38, "speed_km_per_s": 4.1, "lifetime_ps": 23, "percent_of_heat": 1.0}, {"branch": 3, "at": "q = (0, 0, 1/11)", "equivalent_wavevectors": 2, "frequency_cm-1": 10, "speed_km_per_s": 2.2, "lifetime_ps": 310, "percent_of_heat": 0.9}], "heat_capacity_weighted_anharmonic_linewidth_percent_of_frequency": 1.6, "cubic_forces_at_classical_thermal_displacements_percent_of_harmonic": 22, "four_phonon_percent_of_heat_carrying_phonons_scattering": 6, "tunnelling_percent_of_conductivity": 1}, "structure": {"cell": {"a": 3.975, "c": 6.916}, "sites": [["Co", "1a", 0, 0, 0], ["Ta", "1b", "1/3", "2/3", 0.1212], ["Te", "1a", 0, 0, 0.364], ["Te", "1c", "2/3", "1/3", 0.831]], "relaxed_in": "r²SCAN+rVV10", "starting_structure": "a calculated one from the Alexandria database"}, "ground_state": {"method": "r²SCAN+rVV10", "program": "dft", "energy_above_hull_meV_per_atom": 0, "magnetic_order": "none"}, "notes_on_the_results": {"notes": ["The conductivity would be 7% higher without four-phonon scattering, and 5% lower in the relaxation-time approximation.", "Our own correction for the longest sound waves, which phono3py's mesh samples poorly, gives 5% of the conductivity.", "By the fitted force constants, the lowest optical mode at Γ is 98 cm⁻¹, moving the atoms mostly perpendicular to c, with 93% of its kinetic energy on Te (59% on Te1 and 33% on Te2); and the lowest mode of the waves that double the cell, at A, is 17 cm⁻¹, moving the atoms mostly perpendicular to c, with 51% of its kinetic energy on Te (27% on Te1 and 25% on Te2), 37% on Ta and 12% on Co. Under 40 cm⁻¹ the fit can be off by tens of cm⁻¹, and can hide a weak instability. A mode can be low because its atoms are heavy, so these shares needn't show which atom is held most loosely.", "A separate calculation of its harmonic spectrum, by frozen waves, found no imaginary mode at its own wavevectors."]}, "run_times": {"this_property": ["Drawing of randomly displaced supercells: 1 s on 4 vCPUs (Intel Xeon).", "r²SCAN+rVV10 single point, 56 runs: from 5 s (32 atoms, 2×2×2 k-mesh) to 35 s (32 atoms, 36 k-points) on 16 vCPUs, summing to 14 min.", "r²SCAN+rVV10 single point, 98 runs: from 7 s (16 atoms, 2×2×2 k-mesh) to 57 s (24 atoms, 12 k-points) on 4 vCPUs, summing to 46 min.", "r²SCAN DFPT permittivity and Born charges with their ground state (4 atoms, 288 k-points, 576-point k-mesh for the density and further k-points of its own for the field's response): 85 s on 4 vCPUs (Intel Xeon).", "phono3py and FourPhonon, phonon Boltzmann transport with three-phonon scattering and randomly sampled four-phonon processes, after a fit of force constants to given forces (4 atoms, 3,971 three-phonon q-points): 7.0 min on 16 vCPUs (AMD EPYC).", "Together these used 8.7 vCPU-hours."]}}